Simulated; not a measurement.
{"formula": "Cs2AuTaS4", "space_group": "Fddd", "property": "spin–orbit splittings at the band edges", "method": {"name": "r²SCAN with spin–orbit coupling", "program": "dft", "known_error": "In our tests on 11 semiconductors with no atom heavier than tellurium, r²SCAN's split-off energies were typically 5% under the measured ones (in Carrier and Wei, arXiv:cond-mat/0403409), while its gaps are usually too narrow, and its spin splittings have had only one test against measurement (Sakano et al., arXiv:1205.3005)."}, "notes": ["The bands, and so the gap, were made self-consistent with spin–orbit coupling, with no atom moved.", "The crystal has an inversion, which with time reversal keeps every level twofold, so no band's spins are split.", "Coordinates of k are in the reciprocal axes of the conventional cell.", "The remaining notes are on the crystal's structure and ground state.", "The gap in r²SCAN+rVV10 is typically 20 to 30% too narrow, by our tests."], "structure": {"origin_choice": 2, "cell": {"a": 5.834, "b": 14.07, "c": 24.403}, "sites": [["Cs", "16g", 0.125, 0.125, 0.4448], ["Au", "8a", 0.125, 0.125, 0.125], ["Ta", "8b", 0.125, 0.125, 0.625], ["S", "32h", 0.0942, 0.2785, 0.9299]], "relaxed_in": "r²SCAN+rVV10", "starting_structure": "a calculated one, made by putting other elements into a structure from the Materials Project or the Crystallography Open Database and relaxing it with the learned potential PET-OMat"}, "values": {"r²SCAN_gap_without_the_coupling_eV": 2.59, "r²SCAN_gap_with_the_coupling_eV": 2.5, "valence_top_at": "near k = (0.53, 0, 0.2)", "conduction_bottom_at": "near k = (0, 0.83, 0)", "valence_spin_splitting_meV": 0, "valence_spin_splitting_coefficient_α_eV_Å": 0, "conduction_spin_splitting_meV": 0, "conduction_spin_splitting_coefficient_α_eV_Å": 0}, "ground_state": {"method": "r²SCAN+rVV10", "program": "dft", "energy_above_hull_meV_per_atom": 19, "magnetic_order": "none"}, "notes_on_the_results": {"notes": ["Without the coupling, neither edge is a threefold level that lies clear of the other bands, so no split-off energy is given."]}, "run_times": {"this_property": ["r²SCAN single point, 2 runs (16 atoms): 15 s (20 k-points) and 24 s (80 k-points) on 4 vCPUs (Intel Xeon).", "r²SCAN single point with band energies, 3 runs (16 atoms, 20 k-points): from 10 s (bands at 62 k-points) to 16 s (bands at 45 k-points) on 16 vCPUs, summing to 38 s.", "r²SCAN single point with band energies (16 atoms, 20 k-points, bands at 15 k-points): 26 s on 4 vCPUs (Intel Xeon).", "r²SCAN+SOC single point with band energies (16 atoms, 20 k-points, with a search for the band edges over many further k-points): 27 s on 16 vCPUs (Intel Xeon).", "Together these used 22 vCPU-minutes."]}}